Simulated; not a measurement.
{"formula": "Li4Y3VO8", "space_group": "C2", "property": "relaxed structure and formation energy", "method": {"name": "r²SCAN+U (U = 1 eV on V)", "program": "dft", "known_error": "On oxides and halides with a U in our tests, it missed measured formation enthalpies by 0.03 eV per atom and volumes by 1% on average. Its competing phases and elements may have used any of our builds. Put on one zero, their energies agreed within 0.13 meV per atom in nine of ten, but about one magnetic run in fifty ended in another state."}, "notes": ["A learned potential took the relaxation's first steps, and DFT finished it. No distortion of lower symmetry was looked for, except any that an order of spins or orbitals brings, so the crystal may be unstable against one.", "The hull is built from a list of measured and predicted phases of these elements, in the same method. Most of those were relaxed by a learned potential and then loosely by DFT, which in a few left the potential's cell as it was.", "The energies of the metals with a U, and of O₂, F₂ and Cl₂, each have a shift that is fitted to measured formation enthalpies.", "A label such as Li1 counts that element's sites, in the structure's order.", "The formation energy is relative to bcc Li, hcp Y (ferromagnetic in r²SCAN, unlike the real metal; the moments lower that metal by about 40 meV per Y atom), V's fitted energy and O₂'s fitted energy.", "Its gap is called direct or indirect in the zone of the magnetic cell, which is twice as large as the crystal's primitive cell and folds its bands.", "In our tests on oxides, the gap in r²SCAN with a U missed measured ones by 0.5 eV on average, and was about as often too wide as too narrow.", "r²SCAN+U can choose the wrong magnetic order, or give one to a crystal that really has none.", "With a U, an order of the d orbitals can distort a crystal far more than it really does."], "caution": "Some of these results are doubtful; see the notes after them.", "values": {"formation_energy_eV_per_atom": -2.992, "energy_above_hull_meV_per_atom": 64, "band_gap_eV": 1.65, "gap_is_direct": false, "least_direct_gap_eV": 1.66, "density_g_per_cm3": 4.2, "volume_Å3_per_atom": 11.71, "magnetic_order": "antiferromagnetic", "kind_of_order_is_decided_in_this_method": true, "net_moment_μB_per_formula_unit": 0.0, "dimensions_of_bonding": 3, "is_polar": true, "nearest_neighbours_Å": {"Li–O": 1.99, "V–O": 2.04, "Y–O": 2.17}, "neighbours": {"Li1": "6 O (2 at 2.17, 2 at 2.22 and 2 at 2.72 Å) [LiO₆ octahedron, uneven bonds, angles 83 to 96°]", "Li2": "4 O (2 at 2.08 and 2 at 2.25 Å) [LiO₄ square, angles 84 to 94°]", "Li3": "5 O (4 at 1.99 to 2.19 and 1 at 2.72 Å) [1 more O at 3.11 Å]", "Y1 and Y2": "6 O at 2.17 to 2.35 Å [YO₆ octahedron, angles 77 to 104°]", "V": "6 O (2 at 2.04, 2 at 2.09 and 2 at 2.10 Å) [VO₆ octahedron, angles 85 to 99°]", "O1": "1 V at 2.10 Å, 3 Li (1 at 2.17, 1 at 2.19 and 1 at 2.25 Å) and 2 Y at 2.29 and 2.35 Å", "O2": "2 Li at 2.08 and 2.22 Å, 1 V at 2.09 Å and 2 Y at 2.23 and 2.30 Å", "O3": "2 Li at 1.99 and 2.72 Å, 1 V at 2.04 Å and 2 Y at 2.17 and 2.18 Å", "O4": "3 Li (1 at 2.11, 1 at 2.13 and 1 at 2.72 Å) and 3 Y (1 at 2.24 and 2 at 2.25 Å)"}, "shortest_distances_of_other_pairs_Å": {"Li–Li": 2.89, "Li–V": 2.96, "Li–Y": 2.99, "Y–V": 3.26, "Y–Y": 3.34}, "lowest_mixture_of_other_formulas": [{"formula": "LiYO2", "space_group": "Pnma", "share_of_atoms": 0.75, "formation_energy_eV_per_atom": -3.248, "structure_is_by_analogy": true}, {"formula": "LiVO2", "space_group": "R-3m", "share_of_atoms": 0.25, "formation_energy_eV_per_atom": -2.481, "structure_is_from": "the Materials Project"}], "energy_above_that_mixture_meV_per_atom": 64}, "structure": {"cell": {"a": 9.931, "b": 6.136, "c": 6.152, "beta": 91.8}, "sites": [["Li", "2a", 0, 0, 0], ["Li", "2b", 0, 0.5148, 0.5], ["Li", "4c", 0.209, 0.2263, 0.773], ["Y", "2a", 0, 0.5126, 0], ["Y", "4c", 0.2486, 0.2454, 0.2627], ["V", "2b", 0, 0.0038, 0.5], ["O", "4c", 0.0115, 0.2428, 0.2567], ["O", "4c", 0.0197, 0.7576, 0.7342], ["O", "4c", 0.2048, 0.0206, 0.5227], ["O", "4c", 0.2262, 0.4906, 0.9928]], "relaxed_in": "r²SCAN+U (U = 1 eV on V)", "before_relaxation": {"source": "a calculated one from the Materials Project", "space_group": "C222", "cell": {"a": 6.199, "b": 10.023, "c": 6.21}, "sites": [["Li", "2a", 0, 0, 0], ["Li", "2c", 0.5, 0, 0.5], ["Li", "4k", 0.25, 0.25, 0.2466], ["Y", "2b", 0, 0.5, 0], ["Y", "4k", 0.25, 0.25, 0.7424], ["V", "2d", 0, 0, 0.5], ["O", "4g", 0, 0.2743, 0], ["O", "4h", 0, 0.2092, 0.5], ["O", "8l", 0.2432, 0.0156, 0.7382]]}}, "notes_on_the_results": {"notes": ["The crystal's relaxation began in space group C222 with 16 atoms in the primitive cell, and didn't keep that symmetry.", "Through its 6 O, Li1 shares edges with 2 Li, 6 Y and 2 V, and corners with 6 Li (Li–O–Li 95 to 172°) and 2 Y. Through its 4 O, Li2 shares edges with 2 Y and 2 V, and corners with 6 Li (Li–O–Li 91 to 172°) and 4 Y. Through its 5 O, Li3 shares edges with 1 Li, 5 Y and 1 V, and corners with 6 Li (Li–O–Li 91 to 166°), 2 Y and 1 V. Through its 6 O, Y1 shares edges with 6 Li and 4 Y, and corners with 4 Li and 4 V. Through its 6 O, Y2 shares edges with 6 Li, 2 Y and 2 V, and corners with 3 Li and 4 Y (Y–O–Y 153 to 168°). Through its 6 O, V shares edges with 6 Li and 4 Y, and corners with 2 Li and 4 Y.", "Another structure of this formula, one from the Materials Project in space group P1, lies 5 meV per atom below the crystal. That structure has a formation energy of −2.998 eV per atom and 11.6 Å³ per atom, and is listed with 16 atoms in its primitive cell. On its own mesh of k-points, that structure's gap is 1.7 eV in r²SCAN+U (a full calculation may find another magnetic order, and a gap that differs by about 1 eV).", "Occupations of the d shells' natural orbitals, out of 1 for each spin, with U = 1 eV on V: V, majority 0.99 × 2, 0.25, 0.23, 0.13 and minority 0.21, 0.20, 0.10, 0.08, 0.07.", "The electrons with a U may settle in several states, and this is the lowest that a search found in this cell. The orbitals with a U have less symmetry than the starting structure, and the atoms were free to follow."]}, "run_times": {"relaxation_and_ground_state": ["The learned potential PET-OMat, first guess at the structure, which DFT may not use (16 atoms): 8 s on 4 vCPUs (AMD EPYC).", "r²SCAN+U single point, 9 runs (16 atoms): from 14 s (48 k-points, light settings) to 40 s (48 k-points, spin-polarised) on 4 vCPUs (Intel Xeon), summing to 4.1 min.", "r²SCAN+U single point, 10 runs (spin-polarised): from 11 s (32 atoms, 24 k-points, light settings) to 3.1 min (32 atoms, 120 k-points) on 16 vCPUs, summing to 6.8 min.", "r²SCAN+U search for the lowest filling of the orbitals, 2 runs (16 atoms, spin-polarised, light settings): 82 s (18 k-points) and 2.9 min (3×3×3 k-mesh) on 4 vCPUs (Intel Xeon).", "r²SCAN+U search for the lowest filling of the orbitals (32 atoms, 12 k-points, spin-polarised, light settings): 27 s on 16 vCPUs (Intel Xeon).", "r²SCAN+U relaxation, 2 runs (16 atoms, 48 k-points, spin-polarised): 16 s (6 steps) and 62 s (10 steps) on 16 vCPUs.", "r²SCAN+U single point with band energies, 2 runs (32 atoms, 120 k-points, spin-polarised): 3.1 min (bands at 52 k-points) and 3.3 min (bands at 131 k-points) on 16 vCPUs (Intel Xeon).", "Together these used 4.5 vCPU-hours."]}}